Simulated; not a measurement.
{"formula": "Ba4Bi3InO12", "space_group": "Im-3m", "property": "Bader charges", "method": {"name": "r²SCAN, with Bader's analysis of the density", "program": "our DFT code", "known_error": "In our tests on over 100 crystals, our DFT code's and VASP's mean charges of an element differed by 0.01 e in the median, and by about 0.3 e at most, in perchlorates, where our DFT code's match a calculation with all the electrons."}, "notes": ["A Bader charge is not an oxidation state: in a salt it's usually smaller, and in an alloy it also counts how the atoms share the space.", "Our own script averages the atoms' charges, and gives any maximum of the density on a bond between two like atoms of a non-metal or metalloid to those atoms.", "Electrons between the atoms, as in an electride, count as an atom's unless the density has a maximum there.", "The values leave out spin–orbit coupling."], "caution": "The crystal's structure or ground state is in some doubt; see the notes after the results.", "values": {"mean_charges_e": {"Ba": 1.61, "Bi": 2.36, "In": 1.96, "O": -1.29}, "mean_basin_volumes_Å3": {"Ba": 23.8, "Bi": 13.2, "In": 11.3, "O": 14.4}}, "structure": {"cell": {"a": 8.604}, "sites": [["Ba", "8c", 0.25, 0.25, 0.25], ["Bi", "6b", 0, 0.5, 0.5], ["In", "2a", 0, 0, 0], ["O", "12d", 0.25, 0, 0.5], ["O", "12e", 0.2508, 0, 0]], "relaxed_in": "r²SCAN", "starting_structure": "a calculated one from the Alexandria database"}, "ground_state": {"method": "r²SCAN", "program": "our DFT code", "energy_above_hull_meV_per_atom": 13, "magnetic_order": "none"}, "notes_on_the_results": {"notes": ["The remaining notes are on the crystal's structure and ground state.", "By the formula's charges, its Bi has a partly filled s shell, so in the real crystal those ions may split into two valences and open a gap. In our tests BaBiO₃, SrBiO₃ and BiO₂ were metals with one Bi site, but had gaps in lower forms with two."]}, "run_times": {"this_property": ["Our DFT code, r²SCAN single point with Bader charges (20 atoms, 7×7×7 k-mesh): 22 s on 4 vCPUs (AMD EPYC)."]}}